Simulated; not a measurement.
{"formula": "ThSe3", "space_group": "P2_1/m", "property": "Seebeck coefficient against doping and temperature", "of": {"carriers": "electrons"}, "method": {"name": "Boltzmann equation at a constant relaxation time, on r²SCAN's bands with spin–orbit coupling and without rVV10", "program": "The DFT code and BoltzTraP2 26.3.1", "known_error": "In our only tests with gaps over 1 eV in r²SCAN, on three oxides and TiCoSb, whose gaps reach 2.2 eV, it fell short of all 14 measured coefficients, typically by a third. Our checks add no k-points between the lines that a note describes, so a value can occasionally be off by several times what they show, above all where many bands cross near an edge, as in a supercell."}, "notes": ["Each mass is that of one parabolic band with as many electrons and the same conductivity or Seebeck coefficient.", "While one sign of carrier conducts, the coefficient depends on how the relaxation time changes with energy, and not on its length. The second set of values has scattering in proportion to the density of states, which in doped crystals missed measurements by more, nearly always falling short, and sometimes had the wrong sign.", "The highest power factor is sought among the dopings of 10¹⁷ to 10²¹ per cm³ that give the coefficient the carriers' own sign, and leave the Fermi level within 0.5 eV of the gap.", "Doping only moves the Fermi level in the static crystal's bands, which is crude at 10²¹ per cm³. Phonon drag and polarons are left out, and whether the crystal can be so doped or so heated isn't calculated.", "The remaining notes are on the crystal's structure and ground state.", "The gap in r²SCAN+rVV10 is typically 20 to 30% too narrow, by our tests."], "caution": "Some of these results are doubtful; see the notes after them.", "values": {"net_doping_per_cm3": [1e+18, 1e+19, 1e+20, 1e+21], "seebeck_coefficient_microvolt_per_K": {"300 K": [-558, -363, -183, -44], "600 K": [-650, -452, -258, -93], "900 K": [-699, -502, -305, -127]}, "seebeck_coefficient_with_scattering_by_density_of_states_microvolt_per_K": {"300 K": [-482, -288, -133, -18], "600 K": [-602, -405, -219, -59], "900 K": [-660, -462, -269, -102]}, "seebeck_coefficient_by_axis_microvolt_per_K": {"best conducting": {"300 K": [-563, -367, -186, -45], "600 K": [-653, -455, -260, -94], "900 K": [-701, -504, -307, -128]}, "second": {"300 K": [-470, -272, -79, -15], "600 K": [-630, -432, -237, -36], "900 K": [-637, -462, -263, -58]}, "third": {"300 K": [-542, -347, -175, 14], "600 K": [-534, -336, -137, 15], "900 K": [-570, -377, -178, -11]}}, "conductivity_over_relaxation_time_1e18_per_ohm_m_s": {"300 K": [0.058, 0.58, 5.7, 53], "600 K": [0.055, 0.55, 5.5, 52], "900 K": [0.054, 0.54, 5.3, 51]}, "conductivity_over_relaxation_time_by_axis_1e18_per_ohm_m_s": {"best conducting": {"300 K": [0.16, 1.6, 16, 150], "600 K": [0.16, 1.6, 16, 150], "900 K": [0.16, 1.6, 16, 150]}, "second": {"300 K": [0.0067, 0.064, 0.41, 2.9], "600 K": [0.0034, 0.034, 0.33, 2.4], "900 K": [0.003, 0.029, 0.28, 2.0]}, "third": {"300 K": [0.0041, 0.04, 0.37, 0.3], "600 K": [0.0028, 0.027, 0.21, 0.34], "900 K": [0.0015, 0.015, 0.13, 0.35]}}, "undoped_seebeck_coefficient_microvolt_per_K": {"900 K": -701}, "undoped_seebeck_coefficient_with_scattering_by_density_of_states_microvolt_per_K": {"900 K": -837}, "undoped_seebeck_coefficient_by_axis_microvolt_per_K": {"best conducting": {"900 K": -825}, "second": {"900 K": 635}, "third": {"900 K": 70}}, "undoped_conductivity_over_relaxation_time_1e18_per_ohm_m_s": {"900 K": 0.0034}, "undoped_conductivity_over_relaxation_time_by_axis_1e18_per_ohm_m_s": {"best conducting": {"900 K": 0.0094}, "second": {"900 K": 0.00078}, "third": {"900 K": 0.00017}}, "undoped_carriers_of_each_sign_per_cm3": {"900 K": 5.6e+16}, "fermi_level_above_the_conduction_band_bottom_eV": {"300 K": [-0.09, -0.03, 0.04, 0.22], "600 K": [-0.25, -0.13, -0.01, 0.21], "900 K": [-0.43, -0.25, -0.07, 0.19]}, "conductivity_mass_in_electron_masses": {"300 K": [0.49, 0.49, 0.5, 0.54], "600 K": [0.51, 0.51, 0.51, 0.54], "900 K": [0.53, 0.53, 0.53, 0.55]}, "seebeck_mass_in_electron_masses": {"300 K": [1.7, 1.7, 1.8, 1.5], "600 K": [1.7, 1.7, 1.7, 1.7], "900 K": [1.6, 1.6, 1.6, 1.6]}, "highest_power_factor_over_relaxation_time_1e10_W_per_m_K2_s": {"300 K": 20, "600 K": 48, "900 K": 82}, "doping_at_that_power_factor_per_cm3": {"300 K": 2e+20, "600 K": 4e+20, "900 K": 8e+20}, "seebeck_coefficient_at_that_power_factor_microvolt_per_K": {"300 K": -141, "600 K": -149, "900 K": -145}, "gap_of_these_bands_eV": 1.44}, "structure": {"cell": {"a": 5.746, "b": 4.239, "c": 9.624, "beta": 97.33}, "sites": [["Th", "2e", 0.2161, 0.25, 0.3412], ["Se", "2e", 0.0355, 0.25, 0.8334], ["Se", "2e", 0.6255, 0.25, 0.8437], ["Se", "2e", 0.736, 0.25, 0.4388]], "relaxed_in": "r²SCAN+rVV10", "starting_structure": "a calculated one from the Materials Project"}, "ground_state": {"method": "r²SCAN+rVV10", "program": "dft", "energy_above_hull_meV_per_atom": 6, "magnetic_order": "none"}, "notes_on_the_results": {"notes": ["The bands have a gap of 1.44 eV, against a gap of 1.50 eV without spin–orbit coupling. r²SCAN puts empty f bands too low and filled ones too high, so these results would be unreliable if the narrow f bands of Th lay near a band edge, which this calculation doesn't tell.", "Within 0.3 eV of their bottom, the conduction bands have minima at the zone-boundary point k = (0.5, 0, 0) (one valley). Here k is in the reciprocal axes of the conventional cell. Valleys with a barrier of under 15 meV between them count as one. Where two bands cross, the interpolation can make the crossing look like a valley.", "The sums count the calculated bands' states within 1.2 eV of the band edges, with BoltzTraP2's limit on the Fermi function's argument (fd._FD_XMAX) set to 60. For the second set, our script finds the mean squared velocity at each energy in bins of 0.005 meV, on up to eight randomly shifted k-meshes.", "BoltzTraP2 interpolated the bands from 1,156 k-points that symmetry leaves distinct, and misses further points near the edges by about 1 meV. The crystal's lattice planes lie up to 9.5 Å apart, so each k-point near a band edge was put on a line of 12 across the zone, at right angles to those planes. As a check, the sums were repeated with lines of half as many, and with a Fourier series that is smoother from one line to the next, each time with other random shifts. That changes the given tables of Seebeck coefficients and conductivities by 3% or less, with a coefficient's size taken as at least 86 μV/K and at most 500.", "The undoped values hang on the gap, and the coefficient above all on the assumption that electrons and holes have the same relaxation time. At 900 K they hold only for a perfect crystal, since a real one's defects can outnumber so few carriers. At 300 and 600 K so few carriers cross the gap that they aren't given.", "The values without an axis are for grains of all orientations side by side. In so low a symmetry the axes are the conductivity's principal ones, which are found anew at each doping and temperature. It can conduct under 5% as well along the second and along the third as it does at best, so the coefficient there is of little use, and a few carriers of the other sign can set it."]}, "run_times": {"this_property": ["r²SCAN single point, 2 runs (8 atoms): 11 s (48 k-points) and 18 s (180 k-points) on 4 vCPUs (AMD EPYC).", "r²SCAN single point with band energies, 3 runs (8 atoms, 48 k-points): from 11 s (bands at 15 k-points) to 21 s (bands at 104 k-points) on 4 vCPUs (AMD EPYC), summing to 48 s.", "r²SCAN+SOC single point with band energies, 4 runs (8 atoms, 48 k-points): from 16 s (bands at 32 k-points) to 60 s (bands at 259 k-points) on 16 vCPUs (AMD EPYC), summing to 2.4 min.", "r²SCAN+SOC single point with band energies, 3 runs (8 atoms, 48 k-points, bands at 199 k-points): 5.5 to 6.9 min each on 4 vCPUs (Intel Xeon), summing to 19 min.", "BoltzTraP2, band interpolation and Boltzmann transport, 3 runs (8 atoms, 11 bands): from 28 s to 60 s (both of those: 1,156 irreducible k-points) on 4 vCPUs (Intel Xeon), summing to 2.2 min.", "BoltzTraP2, band interpolation and search for valleys (8 atoms, 11 bands, 565 irreducible k-points): 19 s on 4 vCPUs (AMD EPYC).", "Together these used 2.1 vCPU-hours."]}}